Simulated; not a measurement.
{"formula": "CrAsO4", "space_group": "Cmmm", "property": "magnetic ground state among collinear orders", "method": {"name": "r²SCAN+U (U = 1 eV on Cr)", "program": "dft", "known_error": "On oxides and halides with a U in our tests, it told rightly whether a magnet has a net moment or is an antiferromagnet in 158 of 184, missed measured ordered moments by 0.3 μB on average, and gave an order to 10 of 11 that really have none. Its competing phases and elements may have used any of our builds. Put on one zero, their energies agreed within 0.13 meV per atom in nine of ten, but about one magnetic run in fifty ended in another state."}, "notes": ["The moments are spins alone, and a site's is that within a sphere whose radius is about 0.4 of its atom's shortest bond.", "In our tests on oxides, the gap in r²SCAN with a U missed measured ones by 0.5 eV on average, and was about as often too wide as too narrow."], "caution": "Some of these results are doubtful; see the notes after them.", "values": {"magnetic_order": "antiferromagnetic", "kind_of_order_is_decided_in_this_method": true, "net_moment_μB_per_formula_unit": 0.0, "site_moments_μB": {"Cr": [2.35, -2.35]}, "list_of_orders": [{"order": "the ground state's order (spins opposed in all of the Cr–Cr pairs at 2.90 Å, none at 4.44 Å and none at 6.15 Å)", "energy_meV_per_magnetic_atom": -42}, {"order": "spins opposed in all of the Cr–Cr pairs at 2.90 Å, 1/4 at 4.44 Å and half at 6.15 Å", "energy_meV_per_magnetic_atom": -42}, {"order": "spins opposed in all of the Cr–Cr pairs at 2.90 Å, half at 4.44 Å and all at 6.15 Å", "energy_meV_per_magnetic_atom": -41}, {"order": "spins opposed in all of the Cr–Cr pairs at 2.90 Å, half at 4.44 Å and none at 6.15 Å", "energy_meV_per_magnetic_atom": -41}, {"order": "parallel spins", "energy_meV_per_magnetic_atom": 0}]}, "structure": {"cell": {"a": 6.166, "b": 6.41, "c": 2.89}, "sites": [["Cr", "2a", 0, 0, 0], ["As", "2c", 0.5, 0, 0.5], ["O", "4h", 0.21, 0, 0.5], ["O", "4i", 0, 0.3134, 0]], "relaxed_in": "r²SCAN+U (U = 1 eV on Cr)", "starting_structure": "a calculated one from the Alexandria database"}, "ground_state": {"method": "r²SCAN+U", "program": "dft", "energy_above_hull_meV_per_atom": 22}, "notes_on_the_results": {"notes": ["By their coarse meshes of k-points, the list's energies can be several meV off.", "The crystal lies 22 meV per atom above another structure of this formula, one from our own calculations in space group Pbcn.", "Spins are opposed in all of the Cr–Cr pairs at 2.89 Å. The spins form alternating (001) layers, 2.9 Å apart.", "This is the lowest state found from 12 collinear starts. The list's distances and energies, per Cr, are from rougher runs with fewer k-points, on the structure relaxed from parallel spins. With the two compared states relaxed and with the full k-points, this state lies 44 meV per Cr below parallel spins. The list leaves out further states, from −38 up."]}}